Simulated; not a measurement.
{"formula": "NaBS2", "space_group": "R-3c", "property": "surface energy and band edges", "of": {"face": "(1 1 -2 0)", "termination": "Na2S, with S at 1.64 Å beneath it as cut"}, "method": {"name": "r²SCAN on a slab, with HSE06 for the band edges that are marked so", "program": "dft", "known_error": "In our tests on ten faces, ionisation energies were on average 0.4 eV off in HSE06 and 0.8 in r²SCAN, and up to 1.1 and 1.7 too low (MgO), and seven faces' affinities 0.3 and 0.4 eV off on average, and up to 0.9 and 1.2; the surface energy is untested."}, "notes": ["The cut breaks 21.5 Na–S (2.95 to 3.43 Å) bonds per nm², for the two new faces together.", "The slab is bare and stoichiometric. A learned potential (PET-OMat) chose its cut and starting positions, from which r²SCAN relaxed it, with its middle held. A reconstruction may have been missed.", "The remaining notes are on the crystal's structure and ground state.", "The gap in r²SCAN is typically 20 to 30% too narrow, by our tests."], "caution": "Some of these results are doubtful; see the notes after them.", "structure": {"cell": {"a": 15.09, "c": 7.475}, "sites": [["Na", "18e", 0.4624, 0, 0.25], ["B", "18e", 0.1182, 0, 0.25], ["S", "18e", 0.2354, 0, 0.25], ["S", "18e", 0.8764, 0, 0.25]], "relaxed_in": "r²SCAN", "starting_structure": "a measured one from the Crystallography Open Database", "slab": {"atoms": 72, "thickness_A": 22.6, "surface_cell": {"a": 7.47, "b": 9.06, "gamma": 74.0}}}, "values": {"surface_energy_J_per_m2": 0.27, "ionisation_energy_eV": 4.65, "electron_affinity_eV": 1.81, "ionisation_energy_hse06_eV": 5.08, "electron_affinity_hse06_eV": 1.58, "gap_at_face_eV": 2.84, "tensile_surface_stress_averaged_over_directions_N_per_m": 0.0, "outer_atoms_move_out_from_slab_middle_A": {"Na": -0.36, "S": 0.05}}, "ground_state": {"method": "r²SCAN", "program": "dft", "energy_above_hull_meV_per_atom": 3, "magnetic_order": "none"}, "notes_on_the_results": {"notes": ["Relaxing moves Na atoms by up to 1.0 Å, so the values are of a face that has rearranged, and may no longer end as it was cut.", "Another cut of this face gives 0.31 J/m²."]}, "run_times": {"this_property": ["The learned potential PET-OMat, first guess at the structure, which DFT may not use (24 atoms): 10 s on 4 vCPUs (AMD EPYC).", "The learned potential PET-OMat, screening and relaxations of candidate slabs, 3 runs (at most 128 atoms): from 2.0 min (1 face) to 9.7 min (13 faces) on 16 vCPUs (AMD EPYC), summing to 15 min.", "r²SCAN relaxation in a fixed cell, 8 runs (cell with vacuum): from 19 s (48 atoms, 6 k-points, 5 steps) to 94 s (192 atoms, 4 k-points, 6 steps) on 16 vCPUs (AMD EPYC), summing to 5.0 min.", "r²SCAN single point, 10 runs (cell with vacuum): from 12 s (48 atoms, 4 k-points) to 42 s (192 atoms, 4 k-points) on 16 vCPUs (AMD EPYC), summing to 3.9 min.", "r²SCAN single point, 5 runs: from 14 s (24 atoms, 40 k-points) to 42 s (48 atoms, 4 k-points, cell with vacuum) on 4 vCPUs (AMD EPYC), summing to 2.0 min.", "r²SCAN single point with band energies, 4 runs (cell with vacuum): from 38 s (72 atoms, 9 k-points, bands at 17 k-points) to 1.9 min (192 atoms, 4 k-points, bands at 6 k-points) on 16 vCPUs (AMD EPYC), summing to 4.4 min.", "r²SCAN single point with band energies (24 atoms, 3×3×3 k-mesh, bands at 1 k-point): 8 s on 4 vCPUs (AMD EPYC).", "HSE06 single point with band energies (24 atoms, 3×3×3 k-mesh, bands at 2 k-points): 31 s on 16 vCPUs (AMD EPYC).", "HSE06 single point, 4 runs (cell with vacuum): from 55 s (48 atoms, 4 k-points) to 88 s (120 atoms, 1 k-point) on 16 vCPUs (AMD EPYC), summing to 4.4 min.", "Together these used 8.9 vCPU-hours.", "These runs were for 4 cuts of its faces together."]}}